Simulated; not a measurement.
{"formula": "Ca3Bi2Te6", "space_group": "R-3m", "property": "pair of antisites", "of": {"defect": "Bi and Ca on each other's sites", "charge": 0}, "method": {"name": "r²SCAN+rVV10 supercell, relaxed in a fixed cell", "program": "dft", "known_error": "It wasn't checked against measurement; in our tests larger cells changed it by up to 0.52 eV, and may change it by more where the two atoms aren't neighbours or leave their sites."}, "notes": ["Two nearby atoms of unlike elements, from among Bi, Ca and Te, were exchanged in a supercell of 77 atoms that repeats every 11.8 Å, and all atoms were relaxed in the fixed cell.", "Only the neutral defect was calculated, though in a crystal with a gap a charged one may cost less.", "An element's sites are numbered in the order in which the structure lists them.", "The values leave out spin–orbit coupling.", "The remaining notes are on the crystal's structure and ground state.", "The ground state's two gaps alone don't show whether spin–orbit coupling has inverted the bands.", "Without spin–orbit coupling, the gap in r²SCAN+rVV10 of a compound of Pb, Bi or Po can be far wider than the real one, as it is in PbTe and Bi₂Te₃.", "With spin–orbit coupling a gap in r²SCAN+rVV10 is usually too narrow, unless the bands are inverted, so it needn't be nearer the real one than the gap without."], "structure": {"cell": {"a": 4.446, "c": 64.549}, "sites": [["Ca", "3a", 0, 0, 0], ["Ca", "6c", 0, 0, 0.2762], ["Bi", "6c", 0, 0, 0.4509], ["Te", "6c", 0, 0, 0.0858], ["Te", "6c", 0, 0, 0.1899], ["Te", "6c", 0, 0, 0.3619]], "relaxed_in": "r²SCAN+rVV10", "starting_structure": "a calculated one, made by putting other elements into a structure from the Materials Project or the Crystallography Open Database and relaxing it with the learned potential PET-OMat"}, "values": {"energy_to_exchange_two_nearby_atoms_eV": 0.4}, "ground_state": {"method": "r²SCAN+rVV10", "program": "dft", "energy_above_hull_meV_per_atom": 15, "magnetic_order": "none"}, "notes_on_the_results": {"notes": ["The cheapest pair that stays exchanged is Bi–Ca2 (4.67 Å), whose exchange takes 0.40 eV.", "The mean distance to the atoms that were nearest to each site goes from 3.17 to 3.19 Å with Ca on Bi's site (6 Te) and from 3.16 to 3.15 Å with Bi on Ca2's site (6 Te, which end at 3.03 to 3.27 Å).", "The crystal's gap in r²SCAN+rVV10 is 1.15 eV, and the swap leaves no level deep in it, and no free electrons or holes.", "A learned potential (PET-OMat) gave DFT its first guesses, and found no other low minimum by pushing the atoms around this pair, leaving aside any in which it goes back. Also relaxed: Ca2–Te1 (5.46 Å), 5.53 eV higher. Ca2–Te1 (3.16 Å), Ca1–Te3 (3.16 Å) and Ca2–Te3 (3.16 Å) don't count, since on relaxing one of the two atoms goes back to its own site. Further pairs were relaxed only with that potential, which puts Bi–Te2 (3.06 Å), Bi–Te1 (3.29 Å), Bi–Te3 (5.75 Å) and 4 more higher, though it can misrank them, but can't rule out Ca2–Te3 (5.45 Å)."]}, "run_times": {"this_property": ["The learned potential PET-OMat, relaxations of a supercell with an antisite pair, 2 runs (77 atoms): 89 s (9 defect positions) and 3.0 min (4 defect positions) on 16 vCPUs (AMD EPYC).", "r²SCAN+rVV10 relaxation in a fixed cell, 8 runs (77 atoms, 4 k-points): from 52 s (4 steps) to 4.0 min (23 steps) on 16 vCPUs (AMD EPYC), summing to 17 min.", "r²SCAN+rVV10 single point, 14 runs (77 atoms): from 68 s to 97 s (both of those: 4 k-points, spin-polarised) on 16 vCPUs (AMD EPYC), summing to 19 min.", "r²SCAN+rVV10 single point, 2 runs (11 atoms): 23 s (84 k-points) and 24 s (28 k-points) on 4 vCPUs (Intel Xeon).", "Together these used 11 vCPU-hours.", "Its runs, timed or not, include those on the perfect crystal."]}}